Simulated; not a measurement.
{"formula": "ZnF2", "space_group": "Cmce", "property": "relaxed structure and formation energy", "method": {"name": "r²SCAN+rVV10", "program": "dft", "known_error": "On layered crystals in our tests, it missed measured formation enthalpies by 0.08 eV per atom and volumes by 1.9% on average; but in 131 F-rich crystals, r²SCAN+rVV10, mostly without a U, made every volume smaller than the measured one, by 6% on average. Its competing phases and elements may have used any of our builds. Put on one zero, their energies agreed within 0.13 meV per atom in nine of ten, but about one magnetic run in fifty ended in another state."}, "notes": ["A learned potential took the relaxation's first steps, and DFT finished it. No distortion of lower symmetry was looked for, except any that an order of spins or orbitals brings, so the crystal may be unstable against one.", "The hull is built from a list of measured and predicted phases of these elements, in the same method. Most of those were relaxed by a learned potential and then loosely by DFT, which in a few left the potential's cell as it was.", "The formation energy is relative to hcp Zn and F₂ molecules.", "The gap of a halide in r²SCAN+rVV10 is typically 25 to 35% too narrow, by our tests."], "structure": {"cell": {"a": 3.147, "b": 5.354, "c": 8.473}, "sites": [["Zn", "4a", 0, 0, 0], ["F", "8f", 0, 0.1657, 0.3869]], "relaxed_in": "r²SCAN+rVV10", "before_relaxation": {"source": "a calculated one from the Open Quantum Materials Database", "space_group": "Cmce", "cell": {"a": 3.148, "b": 5.339, "c": 8.183}, "sites": [["Zn", "4a", 0, 0, 0], ["F", "8f", 0, 0.1651, 0.3804]]}}, "values": {"formation_energy_eV_per_atom": -2.518, "energy_above_hull_meV_per_atom": 101, "cohesive_energy_eV_per_atom": 3.67, "band_gap_eV": 4.63, "gap_is_direct": true, "least_direct_gap_eV": 4.63, "density_g_per_cm3": 4.81, "volume_Å3_per_atom": 11.9, "magnetic_order": "none", "dimensions_of_bonding": 2, "is_polar": false, "nearest_neighbours_Å": {"Zn–F": 2.03}, "neighbours": {"Zn": "6 F (2 at 2.03 and 4 at 2.04 Å) [ZnF₆ octahedron, angles 79 to 101°]", "F": "3 Zn (1 at 2.03 and 2 at 2.04 Å)"}, "shortest_distances_of_other_pairs_Å": {"Zn–Zn": 3.11}, "lowest_mixture_of_other_formulas": [{"formula": "F2", "space_group": "Cmce", "share_of_atoms": 0.667, "formation_energy_eV_per_atom": -0.092, "structure_is_from": "the Materials Project"}, {"formula": "Zn", "share_of_atoms": 0.333}], "energy_above_that_mixture_meV_per_atom": -2456}, "measured": ["Measured on ZnF2 (P42/mnm): band gap 7.0 eV.", "Measured on ZnF2 (P42/mnm): cohesive energy 244.8 kcal/mol, or 3.539 eV per atom (experimental atomization energy per formula unit).", "Measured on ZnF2 (P42/mnm): cohesive energy 244.8 kcal/mol.", "Measured on ZnF2 (P42/mnm): cohesive energy 3.63 eV per atom (heats of formation).", "Measured on ZnF2 (tetragonal, P42/mnm): density 4.95 g/cm³.", "Measured on ZnF2 (tetragonal, P42/mnm): density 4.9 g/cm³.", "Measured on ZnF2 (P42/mnm): formation enthalpy -736.4 kJ/mol (298 K).", "Measured on ZnF2 (P42/mnm): formation enthalpy -764 kJ/mol (298 K).", "Measured on ZnF2 (P42/mnm): formation enthalpy -764.4 kJ/mol (298 K, fluorine bomb calorimetry).", "Measured on ZnF2 (P42/mnm): volume 11.56 Å³/atom (diffraction)."], "notes_on_the_results": {"notes": ["Through its 6 F, Zn shares edges with 6 Zn.", "The strongest bonds, judged by their lengths, form layers, and the shortest contact between those is F–F at 2.80 Å.", "The crystal lies 101 meV per atom above another structure of this formula, a measured one (COD 2103615) in space group P4_2/mnm. That structure has a formation energy of −2.619 eV per atom and 11.4 Å³ per atom, and is listed with 6 atoms in its primitive cell. On its own mesh of k-points, that structure's gap is 4.2 eV in r²SCAN+rVV10.", "No moments survive from a start with parallel spins.", "The band gap is direct, at Γ."]}, "run_times": {"relaxation_and_ground_state": ["The learned potential PET-MAD, first guess at the structure, which DFT may not use (6 atoms): 7 s on 4 vCPUs (AMD EPYC).", "r²SCAN+rVV10 single point (6 atoms, 120 k-points, spin-polarised): 13 s on 4 vCPUs (Intel Xeon).", "r²SCAN+rVV10 relaxation (6 atoms, 120 k-points, 8 steps): 15 s on 4 vCPUs (Intel Xeon).", "r²SCAN+rVV10 relaxation (6 atoms, 576 k-points, 2 steps): 11 s on 16 vCPUs (Intel Xeon).", "r²SCAN+rVV10 single point with band energies, 2 runs (6 atoms, 120 k-points): 10 s (bands at 5 k-points) and 19 s (bands at 181 k-points) on 4 vCPUs (Intel Xeon).", "Together these used 7.2 vCPU-minutes."]}}